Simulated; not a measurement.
{"formula": "Li9CrN5", "space_group": "P-1", "property": "band gap", "method": {"name": "HSE06, without phonons or spin–orbit coupling, but for the values that name the coupling", "program": "dft", "known_error": "In our tests on eight compounds of Cr, Fe, Co or Ni without moments, HSE06's gap was always wider than the measured one, by 0.5 to 2.3 eV, about as much as it lay above plain r²SCAN's."}, "notes": ["HSE06's band edges were sought on its k-mesh, at points where the ground state's bands lie at or near their edges, and where its own levels pointed to a narrower gap. So a place that symmetry doesn't fix is usually taken from those bands, and is only rough.", "Coordinates of k are in the reciprocal axes of the conventional cell."], "structure": {"cell": {"a": 5.831, "b": 6.744, "c": 7.521, "alpha": 77.42, "beta": 74.62, "gamma": 73.63}, "sites": [["Li", "2i", 0.0465, 0.4798, 0.1434], ["Li", "2i", 0.0476, 0.9235, 0.1436], ["Li", "2i", 0.1272, 0.8543, 0.436], ["Li", "2i", 0.1035, 0.371, 0.4318], ["Li", "2i", 0.2561, 0.2606, 0.7051], ["Li", "2i", 0.3282, 0.1618, 0.0334], ["Li", "2i", 0.3552, 0.6394, 0.0716], ["Li", "2i", 0.414, 0.0559, 0.3563], ["Li", "2i", 0.4128, 0.5529, 0.3668], ["Cr", "2i", 0.2544, 0.7516, 0.7523], ["N", "2i", 0.0487, 0.1647, 0.2786], ["N", "2i", 0.0895, 0.6546, 0.3026], ["N", "2i", 0.3003, 0.4947, 0.872], ["N", "2i", 0.3139, 0.9197, 0.8775], ["N", "2i", 0.4561, 0.7589, 0.5351]], "relaxed_in": "r²SCAN", "starting_structure": "a calculated one from the Materials Project"}, "values": {"band_gap_eV": 2.24, "gap_type": "indirect, but nearly direct", "valence_top_at": "near k = (0.4, 0, 0.07)", "conduction_bottom_at": "near k = (0.43, −0.11, 0.23)", "least_direct_gap_eV": 2.26, "least_direct_gap_at": "near k = (0.44, −0.04, 0.2)", "band_gap_with_spin_orbit_eV": 2.24}, "ground_state": {"method": "r²SCAN", "program": "dft", "energy_above_hull_meV_per_atom": 4, "band_gap_eV": 1.37, "magnetic_order": "none"}, "notes_on_the_results": {"notes": ["At their nearest, the two edges' k-points lie 0.19 Å⁻¹ apart.", "Spin–orbit coupling doesn't change the gap in r²SCAN on this structure, and so is taken not to change HSE06's."]}, "run_times": {"this_property": ["HSE06 single point with band energies (30 atoms, 60 k-points, bands at 9 k-points): 44 s on 16 vCPUs (Intel Xeon).", "r²SCAN+SOC single point with band energies (30 atoms, 36 k-points, with a search for the band edges over many further k-points): 21 s on 16 vCPUs (Intel Xeon).", "Together these used 17 vCPU-minutes.", "Of these, the runs added for a study of the band edges with spin–orbit coupling (methods run: r²SCAN+SOC) used 5.6 vCPU-minutes.", "A calculation may also rest on runs that weren't added for it."]}}